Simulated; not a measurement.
{"material": "amorphous Sb₃₃As₂₉S₃₈", "family": "infrared chalcogenide glasses", "design": {"base": "S", "second": "Sb", "second_percent": 33, "third": "As", "third_percent": 29, "fourth": null, "fourth_percent": 0}, "nominal_atomic_percent": {"As": 29.0, "S": 38.0, "Sb": 33.0}, "method": "One cell of this glass, which learned potentials quenched from the melt and DFT then relaxed. One cell's values scatter about the glass's. The melts were cooled under a load, which was chosen to bring six trial glasses near their measured densities. So fast a quench leaves more disorder than a real glass has, and the composition may really crystallise or unmix. VASP then calculated the cells in r²SCAN+rVV10 at one k-point, without spin. A cell counts as relaxed if no force is over 0.15 eV/Å. A learned potential proposes how the ions follow a strain or a field, and directions in which it slides are pinned. That can leave one cell's modulus a fifth too high. The moduli are Voigt's averages, an upper bound. Neighbours are counted within 0.4 Å of the sum of their covalent radii but not across four-membered rings, and their means are over the atoms. The mean bond length averages each kind of bond's median. The formation energy is from the elements' crystals and molecules, whose runs had their own cutoff and k-meshes, with no correction. The electrons' responses are plain r²SCAN's. The spectrum is of independent electrons on a finer mesh, with the empty bands raised by HSE06's shift. Tauc's line is fitted where α is 100,000 to 400,000 per cm. The index is at 1550 nm, from that spectrum alone. The index leaves out the defects' absorption, below the Tauc gap or under 0.25 eV in r²SCAN. A nearly gapless cell's index can be a fifth from the others'.", "check_against_measurements": {"summary": "Against measurements on chalcogenide films and glasses, this method's mean error, and its root-mean-square error in a change, were: density 3% low and 4% (32 cases, and 1 with no value); Young's modulus 14% low and 20% (32 cases); index 7% high and 11% (18 cases); dielectric constant κ 4% high and 24% (8 cases, and 2 with no value); Tauc gap 22% low and 29% (27 cases). Over amorphous materials of all sorts, they were 1% high and 2% for 50 bond lengths, and 1% high and 13% for 53 coordination numbers. Between like materials the Tauc gap did no better than predicting no change. There were too few cases to judge dielectric constant κ. No formation energy or thermal conductivity was compared.", "properties": {"density": {"bar": "met", "least_change_taken_as_resolved": "10%"}, "Young's modulus": {"bar": "missed, with an error in a change of 20%, against a bar of 13% and 44% for predicting no change", "least_change_taken_as_resolved": "22%"}, "refractive index": {"bar": "missed, with an error in a change of 11%, against a bar of 3.5% and 22% for predicting no change", "least_change_taken_as_resolved": "13%"}, "mean bond length": {"bar": "missed, with an error in a change of 2.7% among films, against a bar of 2% and 22% for predicting no change", "least_change_taken_as_resolved": "4%"}, "mean coordination number": {"bar": "missed, with an error in a change of 13% (15% among films), against a bar of 10% and 69% for predicting no change", "least_change_taken_as_resolved": "17%"}}, "failed": {"Tauc gap, between like materials": "an error in a change of 29%, against a bar of 9% and 24% for predicting no change"}}, "atoms_in_the_cell": {"As": 29, "S": 38, "Sb": 33}, "density_g_per_cm3": 4.552, "youngs_modulus_gpa": 25.051, "mean_coordination": 2.72, "mean_bond_length_angstrom": 2.55, "formation_energy_ev_per_atom": -0.071, "bulk_modulus_gpa": 18.737, "shear_modulus_gpa": 9.807, "failures": [], "structure_from_the_learned_potential": {"cubic_cell_side_angstrom": 13.841, "positions_angstrom": {"As": [[9.552, 10.285, 0.772], [11.974, 10.544, 1.109], [8.496, 10.821, 2.953], [12.727, 8.566, 2.328], [11.215, 5.17, 7.696], [2.289, 2.671, 8.276], [7.466, 1.396, 5.078], [10.867, 2.328, 4.433], [9.091, 2.717, 6.344], [12.958, 5.675, 3.653], [4.43, 12.806, 6.537], [12.442, 0.772, 5.425], [5.479, 8.907, 5.747], [0.21, 3.289, 9.442], [0.749, 5.477, 1.772], [11.131, 3.712, 9.662], [1.214, 9.422, 2.387], [13.4, 7.159, 0.38], [4.534, 3.014, 5.63], [11.871, 1.535, 7.706], [2.353, 0.249, 5.924], [5.782, 2.22, 1.991], [4.378, 0.431, 2.931], [2.849, 1.9, 4.169], [9.555, 0.674, 7.601], [6.425, 3.364, 4.049], [1.577, 8.571, 0.074], [9.303, 0.625, 3.605], [5.897, 12.695, 4.497]], "S": [[3.715, 7.47, 8.868], [12.067, 9.643, 7.885], [5.434, 12.684, 11.41], [7.439, 1.555, 10.339], [2.716, 10.512, 10.876], [1.054, 2.501, 13.07], [6.618, 9.733, 2.208], [9.161, 2.008, 13.488], [9.393, 12.589, 11.834], [13.776, 1.567, 2.555], [3.929, 11.387, 0.509], [12.734, 13.658, 8.762], [11.488, 4.799, 11.694], [9.388, 5.36, 4.341], [13.708, 4.235, 5.176], [6.718, 9.546, 9.485], [6.98, 13.003, 0.802], [3.937, 3.352, 1.396], [12.554, 13.66, 13.661], [13.698, 6.874, 10.014], [7.02, 5.208, 1.424], [12.108, 11.893, 2.955], [6.12, 4.424, 12.265], [3.052, 5.173, 11.451], [4.291, 7.279, 2.564], [7.014, 6.21, 7.027], [9.453, 9.258, 4.307], [3.829, 1.899, 11.304], [3.681, 5.126, 5.615], [12.972, 10.497, 11.019], [5.499, 0.483, 7.867], [4.92, 8.135, 12.382], [8.202, 7.602, 12.353], [0.8, 9.247, 5.56], [1.812, 12.397, 4.51], [10.196, 6.79, 1.292], [1.439, 11.7, 8.001], [7.531, 11.769, 6.31]], "Sb": [[8.061, 9.417, 6.461], [11.622, 7.284, 11.221], [9.506, 13.046, 0.411], [6.981, 3.936, 7.853], [4.259, 3.783, 9.732], [2.595, 0.359, 9.703], [12.522, 8.079, 5.987], [0.975, 10.898, 12.616], [4.754, 5.473, 0.303], [0.156, 13.079, 1.808], [9.886, 7.146, 8.901], [13.789, 5.726, 7.35], [10.282, 12.898, 5.593], [12.776, 2.228, 0.396], [4.644, 10.412, 3.611], [5.81, 0.909, 12.842], [2.771, 7.932, 11.174], [2.054, 7.124, 3.495], [0.463, 9.65, 9.115], [0.583, 4.719, 11.719], [13.781, 0.975, 10.8], [13.823, 11.534, 6.059], [9.748, 1.168, 11.344], [4.545, 9.695, 8.295], [10.794, 4.528, 2.487], [3.356, 13.814, 0.436], [8.663, 4.757, 9.971], [5.674, 6.365, 4.8], [6.166, 11.055, 13.315], [8.379, 5.149, 13.05], [7.132, 13.156, 9.379], [8.307, 7.004, 2.865], [6.454, 7.296, 10.643]]}}, "structure_relaxed_by_dft": {"cubic_cell_side_angstrom": 13.93, "positions_angstrom": {"As": [[9.588, 10.329, 0.871], [12.015, 10.659, 1.176], [8.523, 10.921, 3.038], [12.78, 8.669, 2.4], [11.251, 5.121, 7.719], [2.359, 2.921, 8.264], [7.591, 1.427, 5.215], [10.898, 2.442, 4.481], [9.227, 2.815, 6.424], [13.016, 5.73, 3.685], [4.446, 12.814, 6.622], [12.574, 0.866, 5.294], [5.505, 8.829, 5.854], [0.294, 3.434, 9.605], [0.742, 5.574, 1.798], [11.141, 3.694, 9.73], [1.194, 9.507, 2.403], [13.441, 7.286, 0.416], [4.494, 3.011, 5.602], [12.108, 1.606, 7.602], [2.435, 0.241, 5.956], [5.759, 2.268, 1.973], [4.414, 0.426, 2.882], [2.838, 1.865, 4.136], [9.765, 0.719, 7.627], [6.441, 3.303, 4.104], [1.543, 8.662, 0.087], [9.348, 0.729, 3.603], [6.09, 12.62, 4.752]], "S": [[3.655, 7.527, 9.011], [12.178, 9.695, 8.001], [5.336, 12.86, 11.524], [7.566, 1.426, 10.428], [2.715, 10.641, 10.957], [1.215, 2.435, 13.124], [6.655, 9.85, 2.256], [9.54, 1.9, 13.337], [9.43, 12.466, 11.944], [13.838, 1.624, 2.482], [3.897, 11.502, 0.549], [13.227, 13.891, 8.565], [11.386, 4.853, 11.697], [9.405, 5.301, 4.174], [13.817, 4.327, 5.223], [6.753, 9.538, 9.619], [7.002, 13.19, 0.785], [3.933, 3.509, 1.541], [12.728, 13.691, 13.734], [13.708, 6.891, 10.108], [7.089, 5.216, 1.419], [12.206, 12.022, 2.991], [6.075, 4.42, 12.401], [2.922, 5.366, 11.945], [4.326, 7.464, 2.662], [6.818, 6.033, 7.152], [9.44, 9.334, 4.41], [3.983, 2.135, 11.188], [3.667, 5.137, 5.444], [13.084, 10.588, 11.112], [5.518, 0.402, 7.961], [4.911, 8.236, 12.489], [8.228, 7.548, 12.398], [0.736, 9.299, 5.544], [1.818, 12.472, 4.584], [10.321, 6.689, 1.147], [1.535, 11.638, 8.077], [7.538, 11.801, 6.464]], "Sb": [[8.07, 9.414, 6.525], [11.58, 7.301, 11.222], [9.524, 13.112, 0.387], [6.819, 3.693, 7.94], [4.334, 4.146, 9.669], [2.704, 0.607, 9.643], [12.551, 8.147, 6.096], [1.002, 11.008, 12.692], [4.786, 5.582, 0.367], [0.206, 13.193, 1.826], [9.867, 7.075, 8.883], [13.818, 5.797, 7.415], [10.471, 13.094, 5.513], [12.932, 2.19, 0.255], [4.747, 10.427, 3.802], [5.789, 1.055, 12.84], [2.701, 7.964, 11.381], [2.063, 7.218, 3.514], [0.498, 9.641, 9.261], [0.579, 4.674, 11.997], [0.034, 1.03, 10.797], [0.01, 11.589, 6.186], [9.95, 0.888, 11.223], [4.566, 9.709, 8.424], [10.979, 4.458, 2.459], [3.321, 0.018, 0.424], [8.608, 4.677, 9.948], [5.774, 6.313, 4.825], [6.116, 11.237, 13.455], [8.407, 5.111, 13.048], [7.043, 13.137, 9.526], [8.429, 7.001, 2.665], [6.393, 7.302, 10.753]]}}, "run_times": ["melt and quench on a learned NEP in LAMMPS, and an anneal on PET-MAD-S 1.6, 6 runs (100 atoms): 1,299 to 1,650 s each on 4 vCPUs (AMD EPYC).", "r²SCAN+rVV10 relaxation in VASP, 6 runs (100 atoms): 637 to 1,317 s each on 16 vCPUs (AMD EPYC, Intel Xeon).", "r²SCAN response to a field in VASP, 4 runs (100 atoms): 1,075 to 4,819 s each on 16 vCPUs (AMD EPYC, Intel Xeon).", "r²SCAN+rVV10 force constants in VASP, 4 runs (100 atoms): 522 to 773 s each on 16 vCPUs (AMD EPYC).", "r²SCAN+rVV10 elastic constants in VASP, 6 runs (100 atoms): 693 to 1,270 s each on 16 vCPUs (AMD EPYC, Intel Xeon).", "HSE06 levels in VASP, 4 runs (100 atoms): 178 to 269 s each on 16 vCPUs (AMD EPYC, Intel Xeon).", "r²SCAN optical spectrum in VASP, 4 runs (100 atoms): 422 to 880 s each on 16 vCPUs (AMD EPYC, Intel Xeon)."]}